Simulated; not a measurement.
{"formula": "Tm2ZnS4", "space_group": "Pnma", "property": "a lanthanide's 4f levels, the gap with them, and whether a valence holds", "method": {"name": "r²SCAN+U on the 4f shell, starting from the crystal as relaxed in r²SCAN", "program": "our DFT code", "settings": {"U": 5, "valence": 3}, "run_in": "r²SCAN+U, with Tm³⁺ and U = 5 eV", "in_general": "The crystal is recalculated, unmoved, with U on the 4f electrons, their spins usually parallel, without spin–orbit coupling or multiplets. Gaps are mostly too narrow: at U = 5 eV, EuO gets 0.3 eV in its measured cell, against 0.9 measured (Steeneken, arXiv:1203.6771), and less if relaxed without U. Trivalent ions' 4f levels lie too low against anions' states (empty ones by 1.5–2.5 eV in four oxides), widening Ce³⁺'s gaps. Our DFT code or VASP gives the states and their weights on the 4f shell, and our own scripts steer the shell to its valence and read the levels from those weights.", "caveats": ["This method tends to put a trivalent ion's 4f levels too low against an anion's states. At U = 5 eV, measured gaps put that error at 1.5 to 2.5 eV for the empty levels of four oxides. Filled levels seem at least as far off, and the error may be different beside other anions.", "The U of 5 eV was chosen here among published values, partly by the measured gaps of the lanthanides' sesquioxides, which may have included this crystal.", "Our PAW files hold the 4f electrons of Tm in the core, as those of a trivalent ion, so its 4f moments and levels are left out unless a method treats that shell by name."]}, "values": {"band_gap_with_the_4f_electrons_by_r²SCAN+U_in_eV": 1.8, "position_of_the_highest_filled_4f_level_by_r²SCAN+U_in_eV": -4.5, "position_of_the_lowest_empty_4f_level_by_r²SCAN+U_in_eV": 2.1, "whether_the_4f_shell_keeps_its_valence_in_r²SCAN+U": true}, "structure": {"cell": {"a": 13.311, "b": 7.748, "c": 6.253}, "sites": [["Tm", "4a", 0, 0, 0], ["Tm", "4c", 0.2345, 0.25, 0.4962], ["Zn", "4c", 0.4084, 0.25, 0.912], ["S", "4c", 0.0707, 0.25, 0.7442], ["S", "4c", 0.4099, 0.25, 0.2761], ["S", "8d", 0.1681, 0.5121, 0.2436]], "relaxed_in": "r²SCAN", "starting_structure": "a measured one from the Crystallography Open Database"}, "notes_on_the_results": {"notes": ["4f levels: our DFT code calculated the crystal again in r²SCAN+U, with U − J = 5 eV on Tm's 4f electrons, which are in the valence, without spin–orbit coupling and without moving an atom. It started Tm as Tm³⁺, 4f¹², with all 4f spins parallel. Its U acts on the neutral atom's orbitals, made orthogonal to their neighbours'.", "The shell keeps that count. Its empty orbitals take 0.04 electrons more, by mixing with the neighbours' states.", "The highest filled 4f level is centred 4.5 eV below the top of the filled states that are less than half 4f, and the lowest empty one 2.1 eV above that top. This method tends to put a trivalent ion's 4f levels too low against an anion's states. At U = 5 eV, measured gaps put that error at 1.5 to 2.5 eV for the empty levels of four oxides. Filled levels seem at least as far off, and the error may be different beside other anions.", "Band gap with the 4f electrons: 1.80 eV, from states that are 0% 4f to states that are 98% 4f. Between the states that are less than half 4f, it is about 2.7 eV.", "The spin moment on Tm, by Hirshfeld's partition, is 2.00 μB, and the net spin moment 4.00 μB per formula unit. By Hund's rules the free ion has an orbital moment too, which is left out here, and which adds to the spin, for J = 6 and gJ = 7.00 μB.", "Which orbitals start filled was chosen by a search in PBEsol+U, which doesn't prove that no filling is lower.", "That search and a first r²SCAN+U run were in our DFT code. The final run began from the first one's filling, and was free to descend from it to a nearby lower state.", "Our comparisons with measurement were made on an earlier build, with other PAW data, and haven't been repeated on this one."]}, "run_times": {"this_calculation": ["Our DFT code, r²SCAN+U ground state and band edges, after a search of 4f occupations in PBEsol+U (28 atoms, 18 k-points, spin-polarised): 20 min on 32 vCPUs (Intel Xeon).", "Our DFT code, r²SCAN+U ground state and band edges, from the first run's 4f occupations (28 atoms, 18 k-points, spin-polarised): 6.4 min on 16 vCPUs (Intel Xeon).", "Together these used 12 vCPU-hours."]}}